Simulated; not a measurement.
{"formula": "Ca2Pt3", "space_group": "Cmce", "property": "orbital make-up of the electronic states", "method": {"name": "r²SCAN, with Löwdin's projections of the states", "program": "our DFT code", "known_error": "In our tests on 61 crystals, our DFT code and VASP agreed within 0.05 eV on a centre and 1 point on a share nine times in ten, but another choice of orbitals often changes a share by 10 to 60% of itself, and typically moves a centre by 0.1 eV, or by 0.3 for an early metal's d and 0.7 for a metal's p."}, "notes": ["Our DFT code projects the states on free atoms' orbitals, made orthogonal by Löwdin's method, and our own script averages over energy, so counts and shares are approximate.", "A shell's centre is the mean energy of the middle 80% of its filled states, over all its element's atoms, and its marks are the means around their 10% and 90% points. Its count includes its share of the bonds, so a formally empty shell has one too.", "Energies are from the Fermi level, and states are counted down to −12 eV. A shell may have gaps between its marks, so its centre is a mean and needn't be a level. Weight in a distant band can pull a mark far out, and the centre too.", "Densities of states are of both spins, and are converged to about 5%, except beside narrow peaks and in dips. Those at the Fermi level are averaged over about 0.1 eV, so beside a steep edge they take in its tail.", "The rest of the states lies in shells that aren't named, such as most elements' outer s, or in no orbital, as between the atoms. Most metals' empty p shells aren't projected on, so their neighbours' counts and shares take in part of that weight.", "The empty d shell of Ca is projected on for the shares, and not for the counts.", "The d shell of Ca is wide enough to take in part of the neighbours' states, so its weight at the Fermi level can be too high.", "These states are calculated without spin–orbit coupling, which would split Pt 5d."], "caution": "The crystal's structure or ground state is in some doubt; see the notes after the results.", "structure": {"cell": {"a": 5.4, "b": 9.489, "c": 8.217}, "sites": [["Ca", "8f", 0, 0.1563, 0.4068], ["Pt", "4a", 0, 0, 0], ["Pt", "8e", 0.25, 0.4022, 0.25]], "relaxed_in": "r²SCAN", "starting_structure": "a calculated one from the Open Quantum Materials Database"}, "values": {"filled_shells": {"Pt 5d": {"electrons_per_atom": 9.3, "centre_eV": -3.14, "lower_mark_eV": -5.0, "upper_mark_eV": -1.3}}, "states_at_the_fermi_level_per_eV_per_atom": 0.26, "mean_states_per_eV_per_atom_in_ranges_from_the_fermi_level": {"−1.5 to 0 eV": 0.57, "−0.3 to 0 eV": 0.28, "0 to 0.3 eV": 0.34, "0 to 1.5 eV": 0.44}, "shares_at_the_fermi_level_percent": {"Pt 5d": 45, "Ca 3d": 19, "the rest": 36}, "states_at_the_fermi_level_per_eV_per_atom_of_its_element": {"Ca 3d": 0.13, "Pt 5d": 0.2}}, "ground_state": {"method": "r²SCAN", "program": "our DFT code", "energy_above_hull_meV_per_atom": 8, "magnetic_order": "none"}, "notes_on_the_results": {"notes": ["Within 1.5 eV of the Fermi level the density of states, per eV and atom and averaged over about 0.1 eV, is highest (1.34) at the lower end of that range. Within 1.5 eV of the Fermi level it is lowest (0.26) at the Fermi level.", "The remaining notes are on the crystal's structure and ground state.", "The crystal lies 8 meV per atom above another structure of this formula, one from Alexandria in space group Immm."]}, "run_times": {"this_property": ["Our DFT code, r²SCAN single point with density of states, 2 runs (10 atoms, 320 k-points, 1,568-point k-mesh for the density of states): 26 to 32 s each on 16 vCPUs (AMD EPYC).", "Of these, the runs added for the analysis of the shells (methods run: r²SCAN) used 8.5 vCPU-minutes.", "Of these, the runs added for the analysis of the Fermi level (methods run: r²SCAN) used 6.9 vCPU-minutes.", "A calculation may also rest on runs that weren't added for it."]}}